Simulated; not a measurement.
{"formula": "La4Bi2SbN2", "space_group": "C2/m", "property": "optical response and colour of a metal", "method": {"name": "r²SCAN+rVV10", "program": "dft", "known_error": "In our tests on 21 metals, its reflectance near 633 nm missed the measured one by 4 percentage points in the median, but by 19 to 28 in copper, TiN and AuAl₂, and in an earlier test by 38 in VN."}, "notes": ["The spectrum is that of independent particles, without local fields or spin–orbit coupling. The free electrons' damping isn't calculated, but taken as 0.1 eV. The transitions between bands are smeared by 0.1 eV, and their lifetimes, which would smooth peaks and dips, are left out.", "A reflectance is a flat surface's at normal incidence, and the colour is that of its mirror reflection in daylight. They and ε are means over polarisations. The film is free-standing and has that mean ε, and the sunlight is AM1.5G. The sphere is far smaller than the wavelength, and a value for a range is a mean over photon energy. The dip is the lowest clear local minimum from 390 to 750 nm, and its place is only rough.", "The lowest plasmon is taken as the first energy at which ε₁ rises through zero with an ε₂ under 2, or under 5 if that zero is sharp. The strongest peak of energy loss can lie far higher. Over 8 eV ε₁ often grazes zero, so the plasmon can be many eV wide, and another zero could have counted. Its energy hasn't been tested against measurement."], "structure": {"cell": {"a": 18.046, "b": 4.142, "c": 7.571, "beta": 113.72}, "sites": [["La", "4i", 0.2221, 0, 0.2787], ["La", "4i", 0.4437, 0, 0.6426], ["Bi", "4i", 0.121, 0, 0.7718], ["Sb", "2a", 0, 0, 0], ["N", "4i", 0.3175, 0, 0.6155]], "relaxed_in": "r²SCAN+rVV10", "starting_structure": "a calculated one from the Alexandria database"}, "values": {"unscreened_plasma_energy_of_free_electrons_eV": 2.33, "least_unscreened_plasma_energy_over_polarisations_eV": 0.23, "polarisation_of_plasmon_and_onset": "in the direction in which the crystal conducts best", "lowest_plasmon_eV": 12.18, "interband_onset_eV": null, "reflectance_percent": {"450 nm": 36, "550 nm": 43, "633 nm": 42, "650 nm": 42}, "permittivity_at_633_nm": {"ε1": 2.8, "ε2": 17}, "dip_in_reflectance": {"wavelength_nm": 440, "reflectance_percent": 36}, "interband_ε2": {"0.5 eV": 2.5, "0.75 eV": 5.2, "1 eV": 6.8, "1.25 eV": 6.1, "1.5 eV": 11, "2 eV": 16, "3 eV": 11, "5 eV": 8.1}, "colour_CIELAB": {"L*": 71, "a*": -1, "b*": 6, "C*": 6}, "sunlight_absorbed_by_an_opaque_piece_percent": 57, "daylight_through_a_10_nm_film_percent": 42, "width_of_hyperbolic_range_eV": 0.54, "absorption_of_a_small_sphere_in_water_um2_per_um3": {"400 to 700 nm": 13, "700 to 1350 nm": 6.4}, "mean_interband_ε2_from_800_to_2500_nm": 6.4}, "ground_state": {"method": "r²SCAN+rVV10", "program": "dft", "energy_above_hull_meV_per_atom": 69, "magnetic_order": "none"}, "notes_on_the_results": {"notes": ["The free electrons' plasma energy is 2.33 eV (4.0 along b, 0.7 at 28° from c and 0.2 at 52° from a). The plasmon is given for light polarised in the direction in which the crystal conducts best. That polarisation's ε₁ first rises through zero at 1.43 eV, but with an ε₂ of 5.1 that is too damped to count as a plasmon. The lowest zero that is sharp, or has little loss, is the plasmon at 12.18 eV.", "Up to 8 eV, the mean ε₂ of the transitions between bands has local peaks of 21 at 1.8 eV and 12 at 3.6 eV. For light polarised in the direction in which the crystal conducts best, the ε₂ of the transitions between bands is already over 1 at 0.3 eV, the lowest energy that is looked at, so no onset is given. A clear window, in which it stays under 1 just above the plasmon, is looked for only where the plasmon lies under 5 eV.", "At 633 nm, by axis, ε is −8.1 + 38i at 27° from c, 3.1 + 4.7i along b and 13 + 7.2i at 51° from a. Depending on the polarisation, the reflectance runs from 23 to 67%, a contrast of 44 points.", "Between 0.5 and 5 eV, a small sphere of it in water absorbs with its most prominent peak at 1.36 eV, where its cross-section for each volume is 8.7 μm² per μm³ and ε is −1.5 + 5.6i for the polarisation that absorbs most. By 5 eV that cross-section has risen further, to 58. The sphere's plasmon needs ε₁ near −3.5 and a small ε₂.", "From 0.3 eV, the lowest energy that is looked at, to 0.84 eV the crystal is hyperbolic: ε₁ is negative for one polarisation and positive for another, and in both larger in size than ε₂. The loss matters least at 0.45 eV, where ε is −60 + 20i along b and 15 + 0.91i at 50° from a. Its upper end is set by the negative ε₁, and just beyond it ε is −8.8 + 9.0i along b.", "Its free electrons move almost only along one direction. Such a metal often opens a gap by a Peierls distortion, which needs a larger cell or less symmetry than the relaxation allows. r²SCAN+rVV10 misplaces the f levels of La, so the transitions from or to them are unreliable.", "The remaining notes are on the crystal's structure and ground state.", "Spin–orbit coupling takes the ground state's density of states at the Fermi level from 0.14 to 0.18 per eV per atom."]}, "run_times": {"this_property": ["r²SCAN+rVV10 single point with independent-particle optics (9 atoms, 288 k-points, 169 bands, k·p interpolation between the k-points): 54 s on 16 vCPUs (AMD EPYC)."]}}